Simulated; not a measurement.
{"formula": "FeIr5", "space_group": "Amm2", "property": "magnetocrystalline anisotropy and orbital moments", "method": {"name": "r²SCAN with spin–orbit coupling, in the projected form, by second variation, summed by tetrahedra", "program": "dft", "known_error": "On 20 ferromagnetic metals in our tests, given their measured structures and orders, it had the measured easy direction for 16 and the anisotropy constant within a factor of two for 10, but another order can reverse its sign. r²SCAN has no unique form for spins that can tilt. On 60 random magnets with small cells, in the DFT code but with smearing, older PAW data and coarser k-meshes, the spin–orbit part in its multicollinear form, which we trust less, differed from the projected form's by a median of 21%, and had the other sign for 6. In the projected form, second variation came within 10% of self-consistent runs for 56 of the 58 of those that had both."}, "notes": ["The anisotropy field is 2K/M, the magnetic hardness is √(K/μ₀M²), and the bound on the energy product is for a coercivity as large as that field.", "With so heavy an element, second variation can be a third off a self-consistent result.", "The anisotropy is for 0 K, and includes the dipolar energy. We haven't tested the orbital moments against measurements.", "An element's sites are numbered as they come in the structure.", "The remaining notes are on the crystal's structure and ground state.", "r²SCAN puts the magnetic metals Cr, Fe and Co too low in energy beside many of their compounds, so one that has been made can seem unstable, most of all where that element is among its competing phases.", "r²SCAN can give a metal moments that are too large, or that the real one lacks, and can choose the wrong order."], "caution": "The crystal's structure or ground state is in some doubt; see the notes after the results.", "values": {"anisotropy_constant_MJ_per_m3": 5.12, "anisotropy_energy_meV_per_magnetic_atom": 2.7, "easy_axis": "a", "hard_axis": "c", "direction_is_clear_of_the_k_point_error": true, "anisotropy_field_T": 30, "magnetic_hardness_parameter": 5.91, "bound_on_the_energy_product_kJ_per_m3": 37, "spin_magnetisation_T": 0.43, "orbital_moments_μB": {"spins along a": {"Fe": 0.1, "Ir1": 0.032, "Ir2": -0.025, "Ir3": 0.002, "Ir4": -0.016, "Ir5": -0.008}, "spins along b": {"Fe": 0.084, "Ir1": 0.057, "Ir2": -0.032, "Ir3": -0.021, "Ir4": -0.051, "Ir5": 0.026}}}, "structure": {"cell": {"a": 4.361, "b": 2.725, "c": 14.083}, "sites": [["Fe", "2a", 0, 0, 0], ["Ir", "2a", 0, 0, 0.3339], ["Ir", "2a", 0, 0, 0.6623], ["Ir", "2b", 0.5, 0, 0.1079], ["Ir", "2b", 0.5, 0, 0.4448], ["Ir", "2b", 0.5, 0, 0.7782]], "relaxed_in": "r²SCAN", "starting_structure": "a calculated one from the Alexandria database"}, "ground_state": {"method": "r²SCAN", "program": "dft", "energy_above_hull_meV_per_atom": 71, "magnetic_order": "ferromagnetic"}, "notes_on_the_results": {"notes": ["Spin–orbit coupling is added to the collinear state by second variation. In r²SCAN the spin moments within atomic spheres are Fe 3.17, Ir1 −0.13, Ir3 0.07, Ir4 0.08 μB.", "The easiest direction is a. Spins along b cost 2.67 meV per magnetic atom more, and along c, the hardest, 2.86. The barrier between the first two is K = 5.12 MJ/m³, to within about 0.28 from the k-points and how they are summed.", "In meV per magnetic atom, the energy along b less that along a is made of +2.67 from spin–orbit coupling in second variation with smearing, +0.05 from removing the smearing and −0.05 from the dipolar fields between the atoms (without a sample's shape). Half the change in each element's spin–orbit energy is Fe −0.38, Ir +3.30. That splits what two elements cause together equally between them, and would add up to the first part if second order were exact.", "Orbital moments are means over a site's atoms, projected on orthogonalised (Löwdin) atomic orbitals, in second variation, and positive where parallel to the atom's spin.", "The dipolar part is summed over the spin density of the run without spin–orbit coupling. It leaves out each atom's field on itself, taking an atom to be all the points that lie nearest to it.", "In its projected form, r²SCAN sees the spin density only along the direction that is being tested, so a tilt of the spins away from that direction has no exchange field.", "The finest k-mesh has 18,225 points. The directions' energies are summed on it by tetrahedra, which have no smearing but converge more slowly with the k-mesh. The density, the spin and orbital moments and the elements' shares have a Gaussian smearing of 0.1 eV. The PAW data and the cutoff, of 627 eV, are the defaults of the DFT code.", "The remaining notes are on the crystal's structure and ground state.", "Another structure of this formula, one from Alexandria in space group Cmmm, lies 49 meV per atom below the crystal."]}, "run_times": {"this_property": ["r²SCAN single point (6 atoms, 675 k-points, spin-polarised): 1.8 min on 4 vCPUs (Intel Xeon).", "NumPy and SciPy, dipolar sum over the spin density: 7 s on 4 vCPUs (Intel Xeon).", "r²SCAN single point with force-theorem magnetic anisotropy, continued from the converged state, 2 runs (6 atoms, 675 k-points, spin-polarised): 16 min (5,400-point k-mesh for the non-self-consistent bands) and 37 min (18,225-point k-mesh for the non-self-consistent bands) on 4 vCPUs (Intel Xeon).", "Together these used 3.6 vCPU-hours."]}}